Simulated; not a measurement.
{"fragment": "N2H4", "formula": "H4N2", "covered_by": "PhEt*, 2 in the cell, or 1.1 a nm²", "abbreviations": {"PhEt": "ethylbenzene, C8H10"}, "face": "Mo(110)", "about": "Part of a network of reactions for the thermal atomic layer deposition of Mo on itself. The slab was cut from the crystal at rev-vdW-DF2's lattice (a = 3.149 Å), and is 6.7 Å thick, with its lowest 50% of atoms held. In rev-vdW-DF2's tests of this slab with Cl, CO and an adatom, a finer k-mesh than the energies' moved an energy of adsorption by up to 0.03 eV (1.5%), a wider cell (where the site was the same) by 0.02 eV (0.8%), and more held layers by 0.02 eV (0.9%), where the percentages are of those energies' mean size. ", "method": "Plane-wave PAW DFT in our DFT code. rev-vdW-DF2 made the structures and vibrations, from starts that learned potentials proposed, and r²SCAN+rVV10, optB88-vdW and RPBE are single points on those structures. optB88-vdW is close kin to rev-vdW-DF2, so their agreement shows little. RPBE has no dispersion, so it binds large fragments too weakly, to the slab and to each other. A star marks what is adsorbed. Energies are electronic, with no zero-point energy unless they say so. PET-MAD ran with D3 dispersion. The slab is Mo100, with its lowest 50 atoms held, in a cell of 1.75 nm² by 25 Å, with a dipole correction. Its k-mesh is 2×2 shifted for structures and 3×3 for energies, which are extrapolated from a Gaussian smearing of 0.2 eV. Each energy had a search for lower electronic states. rev-vdW-DF2's also tested for a magnet, and the other methods have spin only where it found one. In a bond or a structure the slab's atoms are marked (s) and the layer's (l), and z is from the slab's highest atom under the layer alone. Atoms count as bonded within 1.22 times the sum of their covalent radii plus 0.1 Å, and hollows of different stacking aren't told apart. Wavenumbers are with the slab held still, so by the reduced mass the stretch of a bond to one of its atoms is too low, by up to about half where that atom is much the lighter. The layer is held still too, so the stretch of a heavy atom's bond to one of its light atoms can be several times too low. The layer's copies are spectators, and whatever the equation names is added to them. Every structure has that same count, which stay whole on the slab but are arranged anew, and its energy is taken against the layer alone, as its own search arranged it, which needn't be the lowest way. What is added can squeeze the spectators into the rest of a small cell, which can cost more than on a wide face at this coverage. Only a metal atom that is added, bare or in a complex, may bond to spectators, and not if one of its ligands is their like. Any other bond to one counts as another species, and so as another step. Whether such a layer would form, or last at a process's temperature, isn't tested here.", "the_layer_alone_in_rev-vdW-DF2": {"copies_by_their_bonds": {"C to 1 Mo (×3); C to 2 Mo (×2); C to 3 Mo": 2}}, "known_errors": ["Against 9 binding energies of H, O and small molecules on Ru, Rh and Ir, derived from measurements, the mean absolute error was 0.33 eV (29% of the mean size) in rev-vdW-DF2, 0.49 (43%) in r²SCAN+rVV10, 0.33 (29%) in optB88-vdW and 0.29 (25%) in RPBE. In rev-vdW-DF2, all of them were too strong. RPBE's error is mostly that of NH₃ and two alkanes, which it binds too weakly or not at all. In rev-vdW-DF2, 7 differences between them of over 0.2 eV (0.61 on average) were 25% off, and 100% had the right sign. So rev-vdW-DF2 missed our pass mark (0.2 eV and 25%, with differences under 50% off and 85% right in sign). Trends between faces are barely tested. No measured case had a halogen, a precursor or a large ligand, or was on Mo or a compound.", "That check is of clean faces. Among spectators only two values were checked, water's binding among O on Ru and CO's barrier to burning among O on Rh (with 0.44 of a layer, against the measured 0.5), and the mean absolute error was 0.18 eV (20% of the mean size) in rev-vdW-DF2, 0.33 (37%) in r²SCAN+rVV10, 0.18 (21%) in optB88-vdW and 0.27 (30%) in RPBE. These are too few for a pass.", "A lower arrangement may exist. A fragment that is no step's reactant has seldom had such a start.", "Of 161 random states and tops on covered faces, a search twice as long from another seed found one lower by over 0.1 eV for 29 (18%), by 1.12 eV at most, and only a higher one for 25. It found one for 1 of the 2 that had none.", "In 14 random cases with no spin in the narrower cells, VASP's r²SCAN+rVV10 gave the saddles' heights over their two ends within 0.008 eV of this program's on average (1.0% of their mean size), and 0.04 eV at worst."], "search": "The learned potential PET-MAD relaxed 73 starts, and then 32 changes to the lowest. Another learned potential relaxed the lowest again. DFT relaxed 4 of the proposed structures.", "reaction": "N2H4(g) → N2H4*", "its_energy_eV": {"covered": {"rev-vdW-DF2": -1.55, "r²SCAN+rVV10": -1.66, "optB88-vdW": -1.53, "RPBE": -0.7, "range": "0.96 eV, 71% of their mean size (0.13 eV without RPBE)", "signs": "agree"}, "clean": {"rev-vdW-DF2": -1.73, "r²SCAN+rVV10": -1.88, "optB88-vdW": -1.71, "RPBE": -0.91}}, "rise_from_the_clean_face_eV": {"rev-vdW-DF2": 0.19, "r²SCAN+rVV10": 0.21, "optB88-vdW": 0.18, "RPBE": 0.22, "range": "0.04 eV, 20% of their mean size (0.03 eV without RPBE)", "signs": "agree"}, "in_rev-vdW-DF2": {"bonded": "N to 1 Mo (×2)", "bonded_on_the_clean_face": "N to 1 Mo (×2)", "bonds_to_the_slab_Å": {"N1–Mo(s)": [2.3], "N4–Mo(s)": [2.28]}, "own_bonds_Å": {"N1–H2": 1.03, "N1–H3": 1.03, "N1–N4": 1.47, "N4–H5": 1.03, "N4–H6": 1.03}, "bader_charge_e": -0.0, "bader_charges_e": {"N1": -0.74, "H2": 0.36, "H3": 0.37, "N4": -0.74, "H5": 0.37, "H6": 0.37}, "work_function_eV": {"the_layer_alone": 3.9, "with_it": 3.42}, "wavenumbers_cm-1": "118 153 168 294 365 460 492 871 1024 1044 1146 1309 1519 1525 3207 3232 3301 3326", "to_the_nearest_spectators_Å": ["H2–H(l) 2.84", "H3–H(l) 3.99"], "structure_Å": "N1 0.00 0.00 2.12; H2 -0.52 0.48 2.88; H3 -0.03 -1.02 2.29; N4 1.41 0.39 2.12; H5 1.45 1.40 2.33; H6 1.95 -0.12 2.83; Mo(s) -0.73 0.26 -0.05; Mo(s) 2.08 0.19 -0.06; H(l) -3.30 0.92 2.53; H(l) -3.52 -2.94 2.53"}, "notes": ["Some of the clean face's values are from a cell of another width."], "run_times": ["a search for a fragment's layers with the learned potential PET-MAD (226 atoms): 3,383 s on 16 vCPUs (AMD EPYC).", "anneals by molecular dynamics, and relaxations with a learned potential, and not DFT (136 atoms): 85 s on one shared H100.", "relaxations with a learned potential, and not DFT, 2 runs (136 to 142 atoms): 2 to 3 s each on one shared H100.", "rev-vdW-DF2 relaxation of a slab in our DFT code, 8 runs (136 to 142 atoms): 241 to 2,261 s each on 16 vCPUs (AMD EPYC, Intel Xeon).", "a run of our DFT code that needed more memory (136 atoms): 284 s on 16 vCPUs (AMD EPYC).", "rev-vdW-DF2 single point on a slab in our DFT code, with a search for lower electronic states (136 atoms): 433 s on 32 vCPUs (Intel Xeon).", "a search for a fragment's poses with the learned potential PET-MAD (106 atoms): 119 s on 16 vCPUs (AMD EPYC).", "a search for a fragment's poses among spectators with the learned potential PET-MAD (142 atoms): 391 s on 16 vCPUs (AMD EPYC).", "rev-vdW-DF2 single point on a slab in our DFT code, with a search for lower electronic states, 3 runs (136 to 142 atoms): 87 to 907 s each on 16 vCPUs (Intel Xeon).", "r²SCAN+rVV10 single point on a slab in our DFT code, with a search for lower electronic states, 2 runs (136 to 142 atoms): 423 to 457 s each on 16 vCPUs (AMD EPYC).", "optB88-vdW single point on a slab in our DFT code, with a search for lower electronic states, 2 runs (136 to 142 atoms): 118 to 309 s each on 16 vCPUs (AMD EPYC, Intel Xeon).", "RPBE single point on a slab in our DFT code, with a search for lower electronic states, 2 runs (136 to 142 atoms): 111 to 136 s each on 16 vCPUs (AMD EPYC).", "rev-vdW-DF2 force constants of an adsorbate by finite differences in our DFT code (142 atoms): 2,392 s on 16 vCPUs (Intel Xeon)."]}